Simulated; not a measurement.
{"formula": "Nb5Ga4", "space_group": "P6_3/mcm", "property": "phonon spectrum", "method": {"name": "harmonic phonons by finite displacements in r²SCAN", "program": "The DFT code for the forces and phonopy 4.13 for the interpolation, with our own scripts for the force constants and sums", "known_error": "In our tests on crystals that r²SCAN makes metals without moments, the entropy at 298 K was typically 2% from the measured one and at worst 13% too low (13 crystals), the highest optical frequency at Γ, without any longitudinal shift, typically 4% and at worst 14% (14), and the zone's boundary wasn't tested."}, "notes": ["The force constants are from frozen waves at 4 distinct wavevectors, on a superlattice that is at least 10 Å across.", "The electrons are smeared by 0.15 eV, which weakens any anomaly that comes from the Fermi surface.", "The sums over the modes are given whether or not the crystal survives to each temperature, and leave out anharmonicity, thermal expansion and the electrons' part.", "The k-points can move a metal's low modes far: in our tests a denser mesh raised one by half in one metal, and made a large imaginary one real in another.", "An instability that the Fermi surface causes between the calculated wavevectors could be missed, as could a weak one to a uniform strain.", "The Debye temperature is that of a Debye spectrum with the same mean frequency, and can lie far from the usual one, which rests on the sound waves.", "The dispersion's lines are in the reciprocal axes of the conventional cell, and run from Γ up to the wave that doubles the primitive cell. A point with * is interpolated, which is least sure for the lowest branches, and can make a real mode imaginary."], "structure": {"cell": {"a": 7.956, "c": 5.441}, "sites": [["Nb", "4d", "1/3", "2/3", 0], ["Nb", "6g", 0.2794, 0, 0.25], ["Ga", "2b", 0, 0, 0], ["Ga", "6g", 0.6153, 0, 0.25]], "relaxed_in": "r²SCAN", "starting_structure": "a measured one from the Crystallography Open Database"}, "values": {"has_imaginary_modes": false, "highest_frequency_cm-1": 303, "optical_frequencies_at_gamma_cm-1": [88, 88, 89, 89, 98, 106, 109, 109, 118, 118, 121, 128, 146, 150, 154, 154, 155, 155, 162, 164, 164, 180, 180, 183, 191, 191, 195, 195, 203, 209, 219, 221, 221, 224, 224, 224, 228, 231, 231, 239, 239, 250, 250, 251, 251, 255, 287, 290, 290, 292, 303], "frequencies_at_zone_boundary_cm-1": {"M": [62, 65, 70, 72, 73, 78, 81, 93, 96, 105, 105, 112, 116, 132, 138, 144, 144, 150, 152, 161, 161, 163, 166, 172, 179, 182, 185, 186, 189, 198, 198, 200, 201, 211, 217, 217, 217, 218, 221, 223, 231, 233, 241, 242, 246, 249, 250, 251, 255, 291, 291, 294, 297, 300], "L": [72, 72, 81, 81, 102, 102, 114, 114, 123, 123, 133, 133, 141, 141, 142, 142, 143, 143, 157, 157, 165, 165, 175, 175, 176, 176, 190, 190, 191, 191, 193, 193, 198, 198, 211, 211, 220, 220, 224, 224, 231, 231, 239, 239, 244, 244, 246, 246, 274, 274, 279, 279, 285, 285], "A": [94, 94, 94, 94, 98, 98, 112, 112, 112, 112, 123, 123, 129, 129, 129, 129, 150, 150, 164, 164, 166, 166, 166, 166, 178, 178, 178, 178, 190, 190, 190, 190, 199, 199, 215, 215, 227, 227, 234, 234, 234, 234, 239, 239, 239, 239, 247, 247, 276, 276, 276, 276, 282, 282]}, "dispersion_cm-1": {"(ζ, 0, 0)": {"ζ = 0": [0, 0, 0, 88, 88, 89, 89, 98, 106, 109, 109, 118, 118, 121, 128, 146, 150, 154, 154, 155, 155, 162, 164, 164, 180, 180, 183, 191, 191, 195, 195, 203, 209, 219, 221, 221, 224, 224, 224, 228, 231, 231, 239, 239, 250, 250, 251, 251, 255, 287, 290, 290, 292, 303], "ζ = 1/4*": [39, 42, 72, 74, 75, 78, 90, 93, 94, 106, 109, 114, 119, 125, 140, 144, 146, 147, 151, 162, 166, 166, 167, 169, 178, 179, 184, 184, 187, 191, 197, 205, 210, 211, 218, 219, 222, 222, 226, 229, 229, 230, 240, 241, 248, 249, 250, 250, 254, 289, 292, 292, 296, 300], "ζ = 1/2": [62, 65, 70, 72, 73, 78, 81, 93, 96, 105, 105, 112, 116, 132, 138, 144, 144, 150, 152, 161, 161, 163, 166, 172, 179, 182, 185, 186, 189, 198, 198, 200, 201, 211, 217, 217, 217, 218, 221, 223, 231, 233, 241, 242, 246, 249, 250, 251, 255, 291, 291, 294, 297, 300]}, "(ζ, ζ, 0)": {"ζ = 0": [0, 0, 0, 88, 88, 89, 89, 98, 106, 109, 109, 118, 118, 121, 128, 146, 150, 154, 154, 155, 155, 162, 164, 164, 180, 180, 183, 191, 191, 195, 195, 203, 209, 219, 221, 221, 224, 224, 224, 228, 231, 231, 239, 239, 250, 250, 251, 251, 255, 287, 290, 290, 292, 303], "ζ = 1/3*": [65, 65, 66, 73, 73, 81, 93, 93, 95, 95, 102, 105, 127, 127, 135, 149, 149, 152, 152, 162, 162, 163, 167, 169, 172, 183, 183, 183, 191, 197, 197, 207, 207, 211, 211, 212, 212, 219, 220, 223, 232, 238, 238, 245, 248, 249, 249, 250, 250, 292, 292, 295, 298, 298], "ζ = 1/2": [62, 65, 70, 72, 73, 78, 81, 93, 96, 105, 105, 112, 116, 132, 138, 144, 144, 150, 152, 161, 161, 163, 166, 172, 179, 182, 185, 186, 189, 198, 198, 200, 201, 211, 217, 217, 217, 218, 221, 223, 231, 233, 241, 242, 246, 249, 250, 251, 255, 291, 291, 294, 297, 300]}, "(0, 0, ζ)": {"ζ = 0": [0, 0, 0, 88, 88, 89, 89, 98, 106, 109, 109, 118, 118, 121, 128, 146, 150, 154, 154, 155, 155, 162, 164, 164, 180, 180, 183, 191, 191, 195, 195, 203, 209, 219, 221, 221, 224, 224, 224, 228, 231, 231, 239, 239, 250, 250, 251, 251, 255, 287, 290, 290, 292, 303], "ζ = 1/4*": [52, 52, 84, 93, 95, 95, 96, 96, 113, 113, 122, 125, 127, 134, 136, 136, 143, 143, 149, 149, 163, 164, 166, 166, 179, 179, 183, 183, 191, 193, 193, 193, 212, 212, 212, 216, 220, 227, 227, 233, 234, 234, 238, 238, 244, 244, 262, 262, 264, 270, 275, 287, 287, 297], "ζ = 1/2": [94, 94, 94, 94, 98, 98, 112, 112, 112, 112, 123, 123, 129, 129, 129, 129, 150, 150, 164, 164, 166, 166, 166, 166, 178, 178, 178, 178, 190, 190, 190, 190, 199, 199, 215, 215, 227, 227, 234, 234, 234, 234, 239, 239, 239, 239, 247, 247, 276, 276, 276, 276, 282, 282]}}, "density_of_states": {"bin_width_cm-1": 20, "percent_of_modes": [0, 0, 1, 6, 6, 7, 7, 9, 12, 11, 10, 12, 8, 4, 7, 0]}, "mean_frequency_cm-1": 182, "mean_frequency_by_element_cm-1": {"Nb": 176, "Ga": 189}, "debye_temperature_of_the_mean_frequency_K": 348, "widest_gap_cm-1": 0, "zero_point_energy_meV_per_atom": 33.8, "vibrational_free_energy_meV_per_atom": {"50 K": 33, "100 K": 31, "200 K": 14, "298 K": -13, "600 K": -139, "1000 K": -365}, "vibrational_entropy_J_per_K_mol_atoms": {"50 K": 2.3, "100 K": 9.2, "200 K": 22.0, "298 K": 30.9, "600 K": 47.7, "1000 K": 60.3}, "isochoric_heat_capacity_J_per_K_mol_atoms": {"50 K": 5.6, "100 K": 14.6, "200 K": 21.4, "298 K": 23.3, "600 K": 24.5, "1000 K": 24.8}, "isochoric_specific_heat_at_298_K_J_per_g_K": 0.282, "mean_on_site_force_constant_N_per_m": {"Nb": 191, "Ga": 163}, "rms_displacement_along_one_axis_at_298_K_Å": {"Nb": 0.066, "Ga": 0.072}, "rms_displacement_along_one_axis_at_0_K_Å": {"Nb": 0.035, "Ga": 0.039}, "rms_displacement_by_axis_at_298_K_Å": {"Nb": {"c": 0.067, "perpendicular to c": 0.066}, "Ga": {"c": 0.077, "perpendicular to c": 0.069}}}, "ground_state": {"method": "r²SCAN", "program": "dft", "energy_above_hull_meV_per_atom": 16, "magnetic_order": "none"}, "notes_on_the_results": {"notes": ["The zone's boundary is listed only where a wave doubles the cell. The softest mode there has 53% of its kinetic energy on Nb and 47% on Ga, and moves the atoms mostly along c.", "The spectrum has no gap wider than 6 cm⁻¹."]}, "run_times": {"this_property": ["r²SCAN single point, 30 runs: from 14 s (18 atoms, 480 k-points) to 5.0 min (36 atoms, 240 k-points) on 16 vCPUs, summing to 77 min.", "phonopy, phonon spectrum and thermal properties from given force constants (18 atoms): 2 s on 4 vCPUs (AMD EPYC).", "phonopy, phonon density of states from given force constants (18 atoms): 2 s on 4 vCPUs (AMD EPYC).", "phonopy, phonon dispersion from given force constants (18 atoms): 2 s on 4 vCPUs (AMD EPYC).", "Together these used 21 vCPU-hours."]}}